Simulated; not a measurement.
{"formula": "CrNbO4", "space_group": "P2/c", "property": "refractive index and optical absorption", "method": {"name": "r²SCAN+U by independent particles, moved to HSE06's gap, without excitons, local fields, phonons or spin–orbit coupling", "program": "dft", "known_error": "We have no test on magnets, and in our tests on 54 other crystals with direct gaps over 1.2 eV, it missed the refractive index measured below the gap by 3% on average."}, "notes": ["In a magnet one shift for all transitions is crude, and those within an ion's own shell, which colour many such crystals, are missing.", "The onsets share the error of HSE06's gap. In our tests on 44 magnetic insulators of 3d metals, HSE06 missed the measured gap, mostly an edge of absorption, by 0.7 eV on average, and was usually too wide.", "The remaining notes are on the crystal's structure and ground state.", "In our tests on oxides, the gap in r²SCAN with a U missed measured ones by 0.5 eV on average, and was about as often too wide as too narrow.", "r²SCAN+U can choose the wrong magnetic order, or give one to a crystal that really has none."], "structure": {"cell": {"a": 4.594, "b": 5.578, "c": 5, "beta": 91.07}, "sites": [["Cr", "2e", 0, 0.1505, 0.25], ["Nb", "2f", 0.5, 0.6783, 0.25], ["O", "4g", 0.2289, 0.1138, 0.9196], ["O", "4g", 0.2729, 0.3855, 0.4206]], "relaxed_in": "r²SCAN+U (U = 1 eV on Cr)", "starting_structure": "a calculated one from the Alexandria database"}, "values": {"refractive_index_at_long_wavelengths": 2.31, "electronic_permittivity": 5.33, "refractive_index_at_589_nm": 2.39, "refractive_index_at_589_nm_by_polarisation": {"along b": 2.32, "at 13° from a": 2.41, "at 14° from c": 2.44}, "birefringence_at_long_wavelengths": 0.106, "birefringence_at_589_nm": 0.117, "abbe_number": 22, "onset_of_direct_absorption_at_1_per_μm_eV": 3.73, "onset_above_band_gap_eV": 0.23, "onset_of_direct_absorption_at_10_per_μm_eV": 4.28, "direct_absorption_at_589_nm_per_μm": 0, "efficiency_of_an_ideal_solar_cell_0.5_μm_thick_by_direct_absorption_percent": 0.4}, "ground_state": {"method": "r²SCAN+U", "program": "dft", "energy_above_hull_meV_per_atom": 0, "magnetic_order": "antiferromagnetic"}, "notes_on_the_results": {"notes": ["Every transition is moved up by 1.28 eV, which makes the least direct gap 3.70 eV, as in HSE06. The band gap in HSE06 is 3.50 eV, and without phonons nothing is absorbed between the two.", "The transition across r²SCAN+U's least direct gap is weak: its Kane energy 2|p|²/m is 0.10 eV, as a mean over polarisations. That is summed over the 2 transitions within about 0.03 eV of the lowest. The first transition at that point whose mean Kane energy is 1 eV or more lies 1.89 eV higher.", "Some polarisation reaches 1 per μm at 3.70 eV, and at 3.87 eV all of them do, a spread of 0.17 eV. The first polarisation lies at 43° from a and the last along b, 90° apart.", "Up to 11 eV, the mean ε₂, smoothed by 0.1 eV, has a peak of 7.3 at 6.7 eV."]}, "run_times": {"this_property": ["HSE06 single point with band energies (24 atoms, 36 k-points, bands at 10 k-points, spin-polarised): 49 s on 16 vCPUs (AMD EPYC).", "r²SCAN+U single point with independent-particle optics (24 atoms, 150 k-points, 75-point k-mesh for the optics, 203 bands, k·p interpolation between the k-points, spin-polarised): 77 s on 16 vCPUs (AMD EPYC).", "r²SCAN+U single point with independent-particle optics (24 atoms, 150 k-points, 1 k-point for the optics, 73 empty bands, spin-polarised): 33 s on 16 vCPUs (AMD EPYC).", "Together these used 42 vCPU-minutes."]}}